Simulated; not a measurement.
{"formula": "Hf2Cu", "space_group": "I4/mmm", "property": "electron–phonon coupling and superconductivity", "method": {"name": "Harmonic phonons and their coupling to the electrons by linear response in r²SCAN, without spin–orbit coupling, and then the isotropic Eliashberg equations, with an assumed μ* of 0.13, the conventional value (arXiv:cond-mat/9604124), which we take at the phonons' root mean square energy", "program": "dft", "known_error": "In our tests on 39 superconductors it gave 0.3 to 5.5 times the measured transition temperature, and typically 1.3 times, on 20 its λ was typically 1.5 times the value inferred from experiment, and a few metals that hardly superconduct, or don't, got transitions of up to 12 K."}, "notes": ["The mesh of phonons stands for a supercell 11 Å wide. The electrons' smearing of 0.4 eV, with which the phonons were calculated, can hide a weak charge-density wave. For the sums over the Fermi surface, the phonons and their coupling were interpolated onto a much denser mesh.", "A transition temperature of zero means that none was found down to 0.1 K."], "caution": "Some of these results are doubtful; see the notes after them.", "values": {"electron_phonon_coupling_lambda": 0.32, "lambda_by_the_element_that_moves": {"Hf": 0.22, "Cu": 0.1}, "three_lowest_branches_share_of_lambda_percent": 59, "most_strongly_coupled_share_of_the_zone_that_gives_half_of_lambda_percent": 34, "superconducting_temperature_K": 0.0, "superconducting_temperature_at_other_mu_star_K": {"0.10": 0, "0.16": 0}, "superconducting_temperature_anisotropic_K": 0.0, "sommerfeld_coefficient_with_phonon_enhancement_mJ_per_K2_per_mol_of_formula_units": 4.6, "states_of_both_spins_at_fermi_level_per_eV_per_atom": 0.49, "plasma_energy_eV": 3.5, "root_mean_square_fermi_speed_1e6_m_per_s": 0.43, "coupling_weighted_logarithmic_mean_phonon_energy_meV": 11, "coupling_weighted_root_mean_square_phonon_energy_meV": 13, "lambda_times_mean_square_phonon_energy_meV2": 55, "phonon_energy_below_which_half_of_lambda_lies_meV": 11, "highest_phonon_energy_meV": 21}, "structure": {"cell": {"a": 3.159, "c": 11.143}, "sites": [["Hf", "4e", 0, 0, 0.344], ["Cu", "2a", 0, 0, 0]], "relaxed_in": "r²SCAN", "starting_structure": "a measured one from the Crystallography Open Database"}, "ground_state": {"method": "r²SCAN", "program": "dft", "energy_above_hull_meV_per_atom": 0, "magnetic_order": "none"}, "notes_on_the_results": {"notes": ["With an eighth of the points on the mesh for the Fermi surface, λ comes out 3% higher. The full mesh's density of states is within 3% of the converged one. The phonons' own mesh wasn't refined. The phonons were calculated directly at none of the wavevectors that would double the primitive cell, so an instability there could be missed."]}, "run_times": {"this_property": ["r²SCAN single point (3 atoms, 147 k-points): 5 s on 4 vCPUs (AMD EPYC).", "r²SCAN relaxation (3 atoms, 800 k-points, 4 steps): 11 s on 4 vCPUs (AMD EPYC).", "r²SCAN relaxation (3 atoms, 3,888 k-points, 4 steps): 12 s on 16 vCPUs (AMD EPYC).", "r²SCAN DFPT electron–phonon coupling with its ground state, Boltzmann resistivity and Eliashberg equations (3 atoms, 675 k-points, 25-point q-mesh, 12,800-point fine k- and q-mesh): 72 min on 16 vCPUs (AMD EPYC).", "Together these used 19 vCPU-hours."]}}